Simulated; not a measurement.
{"formula": "Zr2Pd3Au4", "space_group": "C2/m", "property": "relaxed structure and formation energy", "method": {"name": "r²SCAN", "program": "our DFT code", "known_error": "On alloys and other crystals with few anions or none in our tests, it missed measured formation enthalpies by 0.05 eV per atom and volumes by 1.5% on average. Its competing phases and elements may have used any of our builds. Put on one zero, their energies agreed within 0.13 meV per atom in nine of ten, but about one magnetic run in fifty ended in another state."}, "notes": ["A learned potential took the relaxation's first steps, and DFT finished it. No distortion of lower symmetry was looked for, except any that an order of spins or orbitals brings, so the crystal may be unstable against one.", "The values with spin–orbit coupling rest on a further run, with no atom moved. All the others leave it out. In our tests on six compounds, our DFT code and VASP differed by 0.01 eV per atom on average in the coupling's effect on the formation energy.", "The hull is built from a list of measured and predicted phases of these elements, in the same method. Most of those were relaxed by a learned potential and then loosely by DFT, which in a few left the potential's cell as it was.", "In our tests the cohesive energies of 22 transition metals missed by 0.4 eV per atom on average, and a compound carries its elements' errors in proportion.", "The states at the Fermi level are averaged over about 0.1 eV.", "A label such as Pd1 counts that element's sites, in the structure's order.", "The formation energy is relative to ω-Zr (lower in r²SCAN than its usual form), fcc Pd (ferromagnetic in r²SCAN, unlike the real metal; the moments lower that metal by about 10 meV per Pd atom) and fcc Au.", "Our list of phases has no other structure of this formula, so none was compared."], "structure": {"cell": {"a": 9.379, "b": 4.015, "c": 8.781, "beta": 111.01}, "sites": [["Zr", "4i", 0.329, 0, 0.7686], ["Pd", "2a", 0, 0, 0], ["Pd", "4i", 0.3289, 0, 0.439], ["Au", "4i", 0.0044, 0, 0.3354], ["Au", "4i", 0.3354, 0, 0.1098]], "relaxed_in": "r²SCAN", "before_relaxation": {"source": "a calculated one from the Alexandria database", "space_group": "C2/m", "cell": {"a": 9.473, "b": 4.059, "c": 8.833, "beta": 111.15}, "sites": [["Zr", "4i", 0.3292, 0, 0.7687], ["Pd", "2a", 0, 0, 0], ["Pd", "4i", 0.3288, 0, 0.4392], ["Au", "4i", 0.004, 0, 0.335], ["Au", "4i", 0.3351, 0, 0.11]]}}, "values": {"formation_energy_eV_per_atom": -0.628, "energy_above_hull_meV_per_atom": 10, "cohesive_energy_eV_per_atom": 4.78, "band_gap_eV": 0.0, "states_at_fermi_level_per_eV_per_atom": 0.34, "unenhanced_sommerfeld_coefficient_mJ_per_K2_per_mol_of_atoms": 0.81, "density_g_per_cm3": 13.88, "volume_Å3_per_atom": 17.15, "magnetic_order": "none", "formation_energy_with_spin_orbit_eV_per_atom": -0.646, "band_gap_with_spin_orbit_eV": 0.0, "states_at_fermi_level_with_spin_orbit_per_eV_per_atom": 0.34, "dimensions_of_bonding": 3, "is_polar": false, "nearest_neighbours_Å": {"Zr–Pd": 2.76, "Au–Au": 2.85, "Pd–Au": 2.85}, "neighbours": {"Zr": "5 Pd (2 at 2.76, 1 at 2.89 and 2 at 2.90 Å) and 7 Au at 2.89 to 2.98 Å [cuboctahedron]", "Pd1": "4 Zr at 2.90 Å and 8 Au (4 at 2.90, 2 at 2.93 and 2 at 2.94 Å) [cuboctahedron]", "Pd2": "3 Zr (2 at 2.76 and 1 at 2.89 Å), 6 Au at 2.85 to 2.94 Å and 3 Pd (2 at 2.92 and 1 at 3.00 Å) [cuboctahedron]", "Au1": "6 Pd at 2.85 to 2.94 Å, 3 Au (2 at 2.87 and 1 at 2.92 Å) and 3 Zr (2 at 2.89 and 1 at 2.93 Å) [cuboctahedron]", "Au2": "4 Au (2 at 2.85 and 2 at 2.87 Å), 4 Pd (2 at 2.90, 1 at 2.91 and 1 at 2.94 Å) and 4 Zr (1 at 2.94, 2 at 2.95 and 1 at 2.98 Å) [cuboctahedron]"}, "lowest_mixture_of_other_formulas": [{"formula": "ZrPd2Au2", "space_group": "C2/m", "share_of_atoms": 0.556, "formation_energy_eV_per_atom": -0.617, "structure_is_from": "Alexandria"}, {"formula": "ZrPdAu2", "space_group": "Pmmn", "share_of_atoms": 0.444, "formation_energy_eV_per_atom": -0.665, "structure_is_from": "OQMD"}], "energy_above_that_mixture_meV_per_atom": 10}, "notes_on_the_results": {"notes": ["No lower state came from starting with parallel or opposed spins."]}, "run_times": {"relaxation_and_ground_state": ["The learned potential PET-MAD, first guess at the structure, which DFT may not use (9 atoms): 9 s on 4 vCPUs (AMD EPYC).", "Our DFT code, r²SCAN single point, 3 runs (9 atoms): from 14 s to 15 s (both of those: 240 k-points, light settings) on 4 vCPUs (AMD EPYC), summing to 44 s.", "Our DFT code, r²SCAN single point, 9 runs: from 9 s (9 atoms, 240 k-points, spin-polarised, light settings) to 25 s (18 atoms, 120 k-points, spin-polarised, light settings) on 16 vCPUs (AMD EPYC), summing to 2.4 min.", "Our DFT code, r²SCAN relaxation (9 atoms, 240 k-points, 6 steps): 14 s on 16 vCPUs (AMD EPYC).", "Our DFT code, r²SCAN single point with band energies (9 atoms, 288 k-points, bands at 432 k-points): 22 s on 16 vCPUs (AMD EPYC).", "Our DFT code, r²SCAN single point with density of states (9 atoms, 144 k-points, 1,152-point k-mesh for the density of states): 12 s on 16 vCPUs (AMD EPYC).", "Our DFT code, r²SCAN+SOC single point with density of states (9 atoms, 144 k-points, 1,152-point k-mesh for the density of states): 42 s on 16 vCPUs (AMD EPYC).", "Together these used 65 vCPU-minutes."]}}